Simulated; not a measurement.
{"formula": "ScAg2Au", "space_group": "I-4m2", "property": "orbital make-up of the electronic states", "method": {"name": "r²SCAN, with Löwdin's projections of the states", "program": "our DFT code", "known_error": "In our tests on 61 crystals, our DFT code and VASP agreed within 0.05 eV on a centre and 1 point on a share nine times in ten, but another choice of orbitals often changes a share by 10 to 60% of itself, and typically moves a centre by 0.1 eV, or by 0.3 for an early metal's d and 0.7 for a metal's p."}, "notes": ["Our DFT code projects the states on free atoms' orbitals, made orthogonal by Löwdin's method, and our own script averages over energy, so counts and shares are approximate.", "A shell's centre is the mean energy of the middle 80% of its filled states, over all its element's atoms, and its marks are the means around their 10% and 90% points. Its count includes its share of the bonds, so a formally empty shell has one too.", "Energies are from the Fermi level, and states are counted down to −12 eV, or −17 for Sc 3d. A shell may have gaps between its marks, so its centre is a mean and needn't be a level. Weight in a distant band can pull a mark far out, and the centre too.", "Densities of states are of both spins, and are converged to about 5%, except beside narrow peaks and in dips. Those at the Fermi level are averaged over about 0.1 eV, so beside a steep edge they take in its tail.", "The rest of the states lies in shells that aren't named, such as most elements' outer s, or in no orbital, as between the atoms. Most metals' empty p shells aren't projected on, so their neighbours' counts and shares take in part of that weight.", "The d shell of Sc is wide enough to take in part of the neighbours' states, so its weight in the filled states and at the Fermi level can be too high.", "These states are calculated without spin–orbit coupling, which would split Au 5d."], "values": {"filled_shells": {"Sc 3d": {"electrons_per_atom": 1.9, "centre_eV": -2.35, "lower_mark_eV": -6.0, "upper_mark_eV": -0.2}, "Ag 4d": {"electrons_per_atom": 9.8, "centre_eV": -5.11, "lower_mark_eV": -6.3, "upper_mark_eV": -3.7}, "Au 5d": {"electrons_per_atom": 9.7, "centre_eV": -4.84, "lower_mark_eV": -6.2, "upper_mark_eV": -3.6}}, "states_at_the_fermi_level_per_eV_per_atom": 0.44, "mean_states_per_eV_per_atom_in_ranges_from_the_fermi_level": {"−1.5 to 0 eV": 0.39, "−0.3 to 0 eV": 0.51, "0 to 0.3 eV": 0.41, "0 to 1.5 eV": 0.54}, "shares_at_the_fermi_level_percent": {"Sc 3d": 52, "Ag 4d": 5, "Au 5d": 4, "the rest": 39}, "states_at_the_fermi_level_per_eV_per_atom_of_its_element": {"Sc 3d": 0.91, "Ag 4d": 0.046, "Au 5d": 0.062}}, "structure": {"cell": {"a": 4.254, "c": 7.963}, "sites": [["Sc", "2a", 0, 0, 0], ["Ag", "2b", 0, 0, 0.5], ["Ag", "2c", 0, 0.5, 0.25], ["Au", "2d", 0, 0.5, 0.75]], "relaxed_in": "r²SCAN", "starting_structure": "a calculated one from the Alexandria database"}, "ground_state": {"method": "r²SCAN", "program": "our DFT code", "energy_above_hull_meV_per_atom": 73, "magnetic_order": "none"}, "notes_on_the_results": {"notes": ["Within 1.5 eV of the Fermi level the density of states, per eV and atom and averaged over about 0.1 eV, is highest (0.82) at the upper end of that range. Within 1.5 eV of the Fermi level it is lowest (0.24) at −1.45 eV."]}, "run_times": {"this_property": ["Our DFT code, r²SCAN single point with density of states (4 atoms, 10×10×10 k-mesh, 18×18×18 k-mesh for the density of states): 94 s on 4 vCPUs (Intel Xeon)."]}}